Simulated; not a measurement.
{"formula": "Sr2GaWO6", "space_group": "P2_1/c", "property": "magnetic ground state among collinear orders", "method": {"name": "r²SCAN+U (U = 3 eV on W)", "program": "dft", "known_error": "On oxides and halides with a U in our tests, it told rightly whether a magnet has a net moment or is an antiferromagnet in 158 of 184, missed measured ordered moments by 0.3 μB on average, and gave an order to 10 of 11 that really have none. Its competing phases and elements may have used any of our builds. Put on one zero, their energies agreed within 0.13 meV per atom in nine of ten, but about one magnetic run in fifty ended in another state."}, "notes": ["The moments are spins alone, and a site's is that within a sphere whose radius is about 0.4 of its atom's shortest bond. That holds only a third to three quarters of a 4d or 5d ion's spin.", "A label such as O1 counts that element's sites, in the structure's order.", "The values with spin–orbit coupling rest on a further run, with no atom moved and the spins started along c. All the others leave it out.", "The gap in r²SCAN+U may be too narrow, but a U on Mo or W can also open a gap in a crystal that is really a metal.", "The magnetic orders were compared without spin–orbit coupling, which is strong on W, and can change which is lowest.", "A U can give moments to a compound with one d electron that really has none, as it does the metal SrVO₃, and VO₂, whose ions really pair."], "caution": "Some of these results are doubtful; see the notes after them.", "structure": {"cell": {"a": 5.571, "b": 5.535, "c": 9.654, "beta": 125.16}, "sites": [["Sr", "4e", 0.2486, 0.0017, 0.7494], ["Ga", "2a", 0, 0, 0], ["W", "2d", 0.5, 0, 0.5], ["O", "4e", 0.2196, 0.2514, 0.4756], ["O", "4e", 0.2403, 0.7547, 0.4801], ["O", "4e", 0.2905, -0.001, 0.2475]], "relaxed_in": "r²SCAN+U (U = 3 eV on W)", "starting_structure": "a calculated one from the Alexandria database"}, "values": {"magnetic_order": "ferromagnetic", "kind_of_order_is_decided_in_this_method": true, "net_moment_μB_per_formula_unit": 1.0, "magnetisation_T": 0.096, "site_moments_μB": {"W": 0.43, "O1": 0.03, "O3": 0.03}, "with_spin_orbit": {"sizes_of_spin_moments_μB": {"W": 0.42}, "net_spin_moment_μB_per_formula_unit": 0.97}, "without_it_on_the_same_k_points": {"sizes_of_spin_moments_μB": {"W": 0.43}, "net_spin_moment_μB_per_formula_unit": 1.0}, "list_of_orders": [{"order": "parallel spins", "energy_meV_per_magnetic_atom": 0}, {"order": "spins opposed in half of the W–W pairs at 5.53 Å and 1/5 at 5.57 Å", "energy_meV_per_magnetic_atom": 1.4}, {"order": "spins opposed in all of the W–W pairs at 5.53 Å and 2/5 at 5.57 Å", "energy_meV_per_magnetic_atom": 2.7}, {"order": "spins opposed in none of the W–W pairs at 5.53 Å and 3/5 at 5.57 Å", "energy_meV_per_magnetic_atom": 2.8}]}, "ground_state": {"method": "r²SCAN+U", "program": "dft", "energy_above_hull_meV_per_atom": 28}, "notes_on_the_results": {"notes": ["By their coarse meshes of k-points, the list's energies can be several meV off.", "The lowest calculated mixture of competing phases rests on the fitted energy of W, with which that metal's compounds are usually off by 0.1 eV for each of its atoms, and seldom by over 0.3. Alloys and other metal-rich compounds of W are left out in r²SCAN+U, and one of them might lower the mixture.", "This is the lowest state found from ten collinear starts. The list's distances and energies, per W, are from rougher runs with fewer k-points, on the structure relaxed from parallel spins. With the two compared states relaxed and with the full k-points, the best other state of short period (spins opposed in none of the pairs at 5.53 Å and 3/5 at 5.57 Å) lies 3.2 meV per W higher. An order that turns over less often, as with two layers up and two down, or unevenly, as with one spin in four, lies closer to parallel spins, at +1.5 meV per W with the full k-points, but isn't counted as the best other state. At least one more order whose period is longer than the shortest in its direction lies closer too, and isn't counted either. The list leaves out further states, from +2.9 up.", "The electrons with a U may settle in several states, and this is the lowest that a search found in this cell."]}}